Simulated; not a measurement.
{"formula": "LiZnAcF6", "space_group": "P312", "property": "effective masses", "method": {"name": "r²SCAN without spin–orbit coupling or phonons, as the bare bands' conductivity masses, averaged over each edge's carriers at 300 K", "program": "The DFT code and BoltzTraP2 26.3.1"}, "notes": ["A carrier's mass is the harmonic mean over directions.", "The distance to the next band is the least at one k-point, among the states within 0.1 eV of the edge.", "Spin–orbit coupling on its heavy atoms can change the masses markedly.", "Coordinates of k are in the reciprocal axes of the conventional cell.", "The remaining notes are on the crystal's structure and ground state.", "The gap of a halide in r²SCAN is typically 25 to 35% too narrow, by our tests."], "caution": "Some of these results are doubtful; see the notes after them.", "structure": {"cell": {"a": 5.234, "c": 5.287}, "sites": [["Li", "1a", 0, 0, 0], ["Zn", "1c", "1/3", "2/3", 0], ["Ac", "1f", "2/3", "1/3", 0.5], ["F", "6l", 0.0367, 0.3334, 0.2185]], "relaxed_in": "r²SCAN", "starting_structure": "a calculated one from the Alexandria database"}, "values": {"electron_mass_mₑ": 0.52, "electron_masses_by_direction_mₑ": {"in the ab plane": 0.52, "along c": 0.51}, "electron_density_of_states_mass_mₑ": 0.51, "effective_density_of_conduction_states_at_300_K_per_cm3": 9.3e+18, "conduction_bottom_at": "Γ", "distance_to_the_next_conduction_band_eV": 2.11, "hole_mass_mₑ": 10, "hole_masses_by_direction_mₑ": {"in the ab plane": 14, "along c": 6.7}, "hole_density_of_states_mass_mₑ": 22, "effective_density_of_valence_states_at_300_K_per_cm3": 2.7e+21, "valence_top_at": "near k = (0.34, 0.33, 0.16)", "distance_to_the_next_valence_band_eV": 0.0}, "ground_state": {"method": "r²SCAN", "program": "dft", "energy_above_hull_meV_per_atom": 74, "magnetic_order": "none"}, "notes_on_the_results": {"notes": ["HSE06 puts the valence top near k = (0, 0, 0.1), so the holes' masses may differ from these."], "on_the_method": {"known_error": "We have no test on bands as narrow as its holes', whose masses depend strongly on the functional, and whose real carriers often hop as small polarons, while in our tests the electrons' masses of 12 semiconductors were 8% off HSE06's."}}, "run_times": {"this_property": ["r²SCAN single point with band energies, 4 runs (9 atoms, 81 k-points): from 16 s (bands at 1 k-point) to 67 s (bands at 185 k-points) on 4 vCPUs (Intel Xeon), summing to 2.4 min.", "r²SCAN single point with band energies, 2 runs (9 atoms, 81 k-points, bands at 320 k-points): 20 to 23 s each on 16 vCPUs (Intel Xeon).", "BoltzTraP2, band interpolation and Boltzmann transport (9 atoms, 3 bands, 279 irreducible k-points): 5 s on 4 vCPUs (AMD EPYC).", "Together these used 21 vCPU-minutes."]}}